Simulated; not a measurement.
{"formula": "BiFeVO5", "space_group": "P-1", "property": "relaxed structure and formation energy", "method": {"name": "r²SCAN+U (U = 2.5 eV on Fe and 1 eV on V)", "program": "dft", "known_error": "On oxides and halides with a U in our tests, it missed measured formation enthalpies by 0.03 eV per atom and volumes by 1% on average. Its competing phases and elements may have used any of our builds. Put on one zero, their energies agreed within 0.13 meV per atom in nine of ten, but about one magnetic run in fifty ended in another state."}, "notes": ["The values with spin–orbit coupling rest on a further run, with no atom moved and the spins started along c. All the others leave it out. In our tests on four compounds of Pb, formation energies lay 0.12 eV per atom below measured enthalpies on average without the coupling, and 0.03 below with it.", "The hull is built from a list of measured and predicted phases of these elements, in the same method. Most of those were relaxed by a learned potential and then loosely by DFT, which in a few left the potential's cell as it was.", "The energies of the metals with a U, and of O₂, F₂ and Cl₂, each have a shift that is fitted to measured formation enthalpies.", "A label such as O1 counts that element's sites, in the structure's order.", "The formation energy is relative to rhombohedral Bi, Fe's fitted energy, V's fitted energy and O₂'s fitted energy.", "Our list of phases has no other structure of this formula, so none was compared.", "Its gap is called direct or indirect in the zone of the magnetic cell, which is twice as large as the crystal's primitive cell and folds its bands.", "In our tests on oxides, the gap in r²SCAN with a U missed measured ones by 0.5 eV on average, and was about as often too wide as too narrow.", "r²SCAN+U can choose the wrong magnetic order, or give one to a crystal that really has none."], "caution": "Some of these results are doubtful; see the notes after them.", "values": {"formation_energy_eV_per_atom": -1.923, "energy_above_hull_meV_per_atom": 0, "band_gap_eV": 1.62, "gap_is_direct": false, "least_direct_gap_eV": 1.7, "density_g_per_cm3": 5.94, "volume_Å3_per_atom": 13.83, "magnetic_order": "antiferromagnetic", "kind_of_order_is_decided_in_this_method": true, "net_moment_μB_per_formula_unit": 0.0, "formation_energy_with_spin_orbit_eV_per_atom": -1.867, "band_gap_with_spin_orbit_eV": 1.56, "dimensions_of_bonding": 3, "is_polar": false, "nearest_neighbours_Å": {"V–O": 1.67, "Fe–O": 2.03, "Bi–O": 2.11}, "neighbours": {"Bi": "5 O at 2.11 to 2.35 Å", "Fe": "6 O at 2.03 to 2.28 Å [FeO₆ octahedron, uneven bonds, angles 77 to 102°]", "V": "4 O (1 at 1.67, 1 at 1.73 and 2 at 1.74 Å) [VO₄ tetrahedron]", "O1, O2 and O5": "1 V at 1.73 to 1.74 Å, 1 Fe at 2.06 to 2.27 Å and 1 Bi at 2.31 to 2.35 Å", "O3": "2 Fe at 2.03 and 2.28 Å and 2 Bi at 2.11 and 2.27 Å", "O4": "1 V at 1.67 Å and 1 Fe at 2.10 Å (V–O–Fe 128°)"}, "shortest_distances_of_other_pairs_Å": {"Fe–Fe": 3.31, "Bi–Fe": 3.35, "Fe–V": 3.39, "Bi–Bi": 3.46, "Bi–V": 3.49, "V–V": 3.88}, "lowest_mixture_of_other_formulas": [{"formula": "Bi6V3O16", "space_group": "Pnma", "share_of_atoms": 0.521, "formation_energy_eV_per_atom": -1.861, "structure_is_from": "the Materials Project"}, {"formula": "Fe2O3", "space_group": "R-3c", "share_of_atoms": 0.312, "formation_energy_eV_per_atom": -1.703, "structure_is_from": "the Materials Project"}, {"formula": "V3O5", "space_group": "P-1", "share_of_atoms": 0.167, "formation_energy_eV_per_atom": -2.519, "structure_is_from": "the Materials Project"}], "energy_above_that_mixture_meV_per_atom": -1}, "structure": {"cell": {"a": 5.26, "b": 6.953, "c": 6.965, "alpha": 109.37, "beta": 108.09, "gamma": 96.9}, "sites": [["Bi", "2i", 0.0951, 0.2581, 0.0282], ["Fe", "2i", 0.3283, 0.8682, 0.733], ["V", "2i", 0.3423, 0.3152, 0.612], ["O", "2i", 0.0812, 0.2775, 0.3674], ["O", "2i", 0.2296, 0.1567, 0.7318], ["O", "2i", 0.2705, 0.0067, 0.0584], ["O", "2i", 0.3765, 0.7442, 0.4307], ["O", "2i", 0.4333, 0.578, 0.787]], "relaxed_in": "r²SCAN+U (U = 2.5 eV on Fe and 1 eV on V)", "before_relaxation": {"source": "a calculated one from the Open Quantum Materials Database", "space_group": "P-1", "cell": {"a": 5.22, "b": 6.868, "c": 6.906, "alpha": 109.86, "beta": 108.77, "gamma": 95.39}, "sites": [["Bi", "2i", 0.0816, 0.2603, 0.0221], ["Fe", "2i", 0.3255, 0.8638, 0.7297], ["V", "2i", 0.3467, 0.3181, 0.6174], ["O", "2i", 0.0841, 0.2872, 0.3681], ["O", "2i", 0.2203, 0.1503, 0.7255], ["O", "2i", 0.2722, 0.0035, 0.0588], ["O", "2i", 0.3574, 0.7411, 0.4168], ["O", "2i", 0.4312, 0.5847, 0.8013]]}}, "notes_on_the_results": {"notes": ["DFT reaches this structure both by itself and after a learned potential has taken the relaxation's first steps. No distortion of lower symmetry was looked for, except any that an order of spins or orbitals brings, so the crystal may be unstable against one.", "Through its 5 O, Bi shares edges with 1 Bi and 3 Fe, and corners with 1 Fe and 3 V. Through its 6 O, Fe shares edges with 3 Bi and 1 Fe, and corners with 1 Bi and 4 V. Through its 4 O, V shares corners with 3 Bi and 4 Fe.", "Occupations of the d shells' natural orbitals, out of 1 for each spin, with U = 2.5 eV on Fe and 1 eV on V: Fe, majority 1.00 × 2, 0.99, 0.98 × 2 and minority 0.97, 0.12, 0.07, 0.04, 0.03; V, 0.36, 0.35, 0.34, 0.30, 0.29 in both spins.", "The electrons with a U may settle in several states, and this is the lowest that a search found in this cell."]}, "run_times": {"relaxation_and_ground_state": ["The learned potential PET-OMat, first guess at the structure, which DFT may not use (16 atoms): 10 s on 4 vCPUs (AMD EPYC).", "r²SCAN+U single point, 26 runs (spin-polarised): from 9 s (16 atoms, 48 k-points, light settings) to 45 s (32 atoms, 120 k-points) on 16 vCPUs (AMD EPYC), summing to 7.3 min.", "r²SCAN+U single point, 7 runs (16 atoms, 36 k-points, light settings): from 8 s to 28 s (spin-polarised) on 4 vCPUs (AMD EPYC), summing to 2.4 min.", "r²SCAN+U search for the lowest filling of the orbitals, 3 runs (spin-polarised, light settings): from 55 s (32 atoms, 8 k-points) to 1.7 min (16 atoms, 18 k-points) on 4 vCPUs (AMD EPYC), summing to 4.1 min.", "r²SCAN+U relaxation, 2 runs (16 atoms, spin-polarised): 20 s (36 k-points, 6 steps) and 34 s (48 k-points, 7 steps) on 16 vCPUs (AMD EPYC).", "r²SCAN+U single point with band energies, 5 runs (32 atoms, spin-polarised): from 18 s (18 k-points, bands at 16 k-points) to 64 s (120 k-points, bands at 90 k-points) on 16 vCPUs (AMD EPYC), summing to 3.3 min.", "r²SCAN+U+SOC single point with band energies (32 atoms, 18 k-points, bands at 16 k-points): 74 s on 16 vCPUs (AMD EPYC).", "Together these used 3.8 vCPU-hours."]}}